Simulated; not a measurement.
{"formula": "K4AsBr", "space_group": "I4_1/amd", "property": "refractive index and optical absorption", "method": {"name": "r²SCAN+rVV10 by independent particles, moved to HSE06's gap, without excitons, local fields, phonons or spin–orbit coupling", "program": "dft", "known_error": "In our tests on 54 crystals with direct gaps over 1.2 eV, it missed the refractive index measured below the gap by 3% on average, while Abbe numbers were about a quarter too high, and absorption near the edge was often only half the measured."}, "caution": "Some of these results are doubtful; see the notes after them.", "values": {"refractive_index_at_long_wavelengths": 2.26, "electronic_permittivity": 5.09, "refractive_index_at_589_nm": 2.53, "refractive_index_at_589_nm_by_polarisation": {"across c": 2.65, "along c": 2.26}, "birefringence_at_long_wavelengths": 0.004, "birefringence_at_589_nm": 0.389, "abbe_number": null, "onset_of_direct_absorption_at_1_per_μm_eV": 0.87, "onset_above_band_gap_eV": 0.17, "onset_of_direct_absorption_at_10_per_μm_eV": 1.93, "direct_absorption_at_589_nm_per_μm": 13, "efficiency_of_an_ideal_solar_cell_0.5_μm_thick_by_direct_absorption_percent": 19.9}, "structure": {"origin_choice": 2, "cell": {"a": 7.785, "c": 15.768}, "sites": [["K", "16f", 0.2329, 0, 0], ["As", "4a", 0, 0.75, 0.125], ["Br", "4b", 0, 0.25, 0.375]], "relaxed_in": "r²SCAN+rVV10", "starting_structure": "a calculated one from the Alexandria database"}, "ground_state": {"method": "r²SCAN+rVV10", "program": "dft", "energy_above_hull_meV_per_atom": 34, "magnetic_order": "none"}, "notes_on_the_results": {"notes": ["Every transition is moved up by 0.30 eV, which makes the least direct gap 0.83 eV, as in HSE06. The band gap in HSE06 is 0.71 eV, and without phonons nothing is absorbed between the two.", "The transition across r²SCAN+rVV10's least direct gap, at Γ, is weak: its Kane energy 2|p|²/m is 0.66 eV, as a mean over polarisations (0.00 across c and 2.0 along c). The first transition at that point whose mean Kane energy is 1 eV or more lies 0.28 eV higher.", "Some polarisation reaches 1 per μm at 0.83 eV, and at 1.08 eV all of them do, a spread of 0.25 eV. By axis, it is first reached at 1.08 eV across c and 0.83 eV along c.", "Up to 8 eV, the mean ε₂, smoothed by 0.1 eV, has peaks of 6.0 at 2.6 eV, 3.5 at 4.1 eV and 2.8 at 7.0 eV.", "Light of 589 nm lies above the direct gap, so the index there is the real part of a complex one, which we haven't tested and which can change fast with the wavelength. The mean index rises by 0.0508 from 656 to 486 nm, for an Abbe number of 30.2, which doesn't count, since the crystal absorbs at or near those wavelengths.", "Sunlight (AM1.5G) offers 60.4 mA/cm² above the band gap of 0.71 eV, of which a film 500 nm thick on a mirror, with no reflection at its front, absorbs 50.9 by direct transitions. With only the radiative loss of a perfect absorber with that gap, a film's efficiency would be 19.9%.", "The onsets share the error of HSE06's gap. In our tests on 27 semiconductors to which it gave under 1 eV, HSE06 missed the measured gap by 0.2 eV on average.", "The remaining notes are on the crystal's structure and ground state.", "In r²SCAN+rVV10, a gap as narrow as this crystal's is often half the real one, or less."]}, "run_times": {"this_property": ["HSE06 single point with band energies (12 atoms, 32 k-points, bands at 4 k-points): 36 s on 16 vCPUs (Intel Xeon).", "r²SCAN+rVV10 single point with independent-particle optics (12 atoms, 75 k-points, 138 bands, k·p interpolation between the k-points): 39 s on 4 vCPUs (Intel Xeon).", "r²SCAN+rVV10 single point with independent-particle optics (12 atoms, 75 k-points, 1 k-point for the optics, 22 empty bands): 29 s on 4 vCPUs (Intel Xeon).", "Together these used 14 vCPU-minutes."]}}